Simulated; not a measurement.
{"formula": "CaSc5Pd6", "space_group": "Cmmm", "property": "plasma frequency and Fermi velocity", "method": {"name": "r²SCAN", "program": "The DFT code and BoltzTraP2 26.3.1", "known_error": "In our tests on 28 metals, its plasma frequencies missed the measured ones by 13% in the median and were mostly too high, most of all in the magnets Fe and FeSn, at 1.7 and 2.6 times the measured."}, "notes": ["BoltzTraP2 interpolated the bands from 1122 irreducible k-points. The sums over the Fermi surface are at 300 K, without spin–orbit coupling. The plasma frequency is Drude's, unscreened. All electrons are taken to have one mean free path λ, which isn't calculated. Correlations that make electrons heavier are left out."], "values": {"plasma_frequency_eV": 5.55, "rms_fermi_velocity_1e5_m_per_s": 6.17, "resistivity_times_mean_free_path_1e-16_ohm_m2": 10.3, "lowest_plasma_frequency_eV": 5.2, "highest_plasma_frequency_eV": 5.86, "resistivity_times_mean_free_path_along_best_axis_1e-16_ohm_m2": 9.2, "resistivity_times_mean_free_path_along_worst_axis_1e-16_ohm_m2": 11.7}, "structure": {"cell": {"a": 4.684, "b": 14.151, "c": 6.659}, "sites": [["Ca", "2a", 0, 0, 0], ["Sc", "2d", 0, 0, 0.5], ["Sc", "4i", 0, 0.333, 0], ["Sc", "4j", 0, 0.334, 0.5], ["Pd", "4l", 0, 0.5, 0.2709], ["Pd", "8n", 0, 0.1752, 0.2563]], "relaxed_in": "r²SCAN", "starting_structure": "a calculated one from the Alexandria database"}, "ground_state": {"method": "r²SCAN", "program": "dft", "energy_above_hull_meV_per_atom": 21, "magnetic_order": "none"}, "notes_on_the_results": {"notes": ["The plasma frequency is 5.86 eV along c, 5.55 along a and 5.20 along b, with a root mean square of 5.55. On their own k-mesh, these sums have 0.57 states per eV and atom at the Fermi level.", "The resistivity times λ is 9.20 × 10⁻¹⁶ Ω m² along c, 10.2 along a and 11.7 along b, with a harmonic mean of 10.3."]}, "run_times": {"this_property": ["r²SCAN single point with band energies, 8 runs (12 atoms, 192 k-points): from 12 s (bands at 70 k-points) to 26 s (bands at 561 k-points) on 16 vCPUs (AMD EPYC), summing to 2.5 min.", "BoltzTraP2, band interpolation and Boltzmann transport, 4 runs (12 atoms): from 7 s (8 bands, 430 irreducible k-points) to 12 s (8 bands, 1,122 irreducible k-points) on 4 vCPUs (AMD EPYC), summing to 35 s.", "Together these used 43 vCPU-minutes."]}}